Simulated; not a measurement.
{"series": "Ions by the loss of X from SiMeX, in the gas", "what_changes": "the ligand X", "about": "These values are gathered from the members' own records, and the series may have further members that aren't given here. A pair of members is compared in the methods that have both. The methods disagree on it if two put it in opposite orders, each by more than any stated margin, and it's otherwise too close to tell if one is within that margin. Signs are counted likewise. A percentage is null where the mean size is within the margin. Agreement between methods doesn't show that they're right.", "quantities": [{"quantity": "the threshold at 0 K of dissociative attachment, with the electron on what is lost, in eV", "methods_and_checks": ["A threshold is the least energy that an electron has to bring for the parts at rest, with no barrier or resonance calculated, and a negative one means that the step gives out energy. Single points in PySCF, in a triple-zeta basis with diffuse functions (quadruple zeta for CCSD(T)), on ωB97X-D3(BJ) structures, with a shared spin–orbit shift and, unless the value is vertical, zero-point energy. A member may never have been made. Each ion has the lowest form that any start reached. Other isomers weren't searched for, and may lie lower. Thresholds of attachment aren't checked against measurements."], "members": [{"member": "e⁻ + SiCpMe → SiMe + Cp⁻ (X = Cp)", "ωB97M-V": 1.28, "PBE0-D3(BJ)": 1.29, "r²SCAN-D4": 1.23, "B2GP-PLYP-D3(BJ)": 1.23, "CCSD(T)": 1.21}, {"member": "e⁻ + SiHMe → SiMe + H⁻ (X = H)", "ωB97M-V": 2.5, "PBE0-D3(BJ)": 2.47, "r²SCAN-D4": 2.4, "B2GP-PLYP-D3(BJ)": 2.62, "CCSD(T)": 2.5}, {"member": "e⁻ + SiMe2 → SiMe + CH3⁻ (X = Me)", "ωB97M-V": 3.17, "PBE0-D3(BJ)": 3.13, "r²SCAN-D4": 3.04, "B2GP-PLYP-D3(BJ)": 3.11, "CCSD(T)": 3.08}, {"member": "e⁻ + SiMeEt → SiMe + C2H5⁻ (X = Et)", "ωB97M-V": 3.29, "PBE0-D3(BJ)": 3.25, "r²SCAN-D4": 3.15, "B2GP-PLYP-D3(BJ)": 3.25, "CCSD(T)": 3.21}, {"member": "e⁻ + SiMe(CF3) → SiMe + CF3⁻ (X = CF3, trifluoromethyl)", "ωB97M-V": 1.43, "PBE0-D3(BJ)": 1.44, "r²SCAN-D4": 1.38, "B2GP-PLYP-D3(BJ)": 1.39, "CCSD(T)": 1.39}, {"member": "e⁻ + SiMe(vinyl) → SiMe + C2H3⁻ (X = vinyl, vinyl)", "ωB97M-V": 3.0, "PBE0-D3(BJ)": 3.01, "r²SCAN-D4": 2.92, "B2GP-PLYP-D3(BJ)": 3.03, "CCSD(T)": 2.97}, {"member": "e⁻ + SiMe(SiH3) → SiMe + SiH3⁻ (X = SiH3, silyl)", "ωB97M-V": 1.18, "PBE0-D3(BJ)": 1.21, "r²SCAN-D4": 1.13, "B2GP-PLYP-D3(BJ)": 1.29, "CCSD(T)": 1.19}, {"member": "e⁻ + SiMeF → SiMe + F⁻ (X = F)", "ωB97M-V": 3.05, "PBE0-D3(BJ)": 2.88, "r²SCAN-D4": 2.92, "B2GP-PLYP-D3(BJ)": 2.91, "CCSD(T)": 2.97}, {"member": "e⁻ + SiMeCl → SiMe + Cl⁻ (X = Cl)", "ωB97M-V": 1.05, "PBE0-D3(BJ)": 0.97, "r²SCAN-D4": 0.94, "B2GP-PLYP-D3(BJ)": 0.97, "CCSD(T)": 0.98}, {"member": "e⁻ + SiMeBr → SiMe + Br⁻ (X = Br)", "ωB97M-V": 0.63, "PBE0-D3(BJ)": 0.58, "r²SCAN-D4": 0.54, "B2GP-PLYP-D3(BJ)": 0.58, "CCSD(T)": 0.54}, {"member": "e⁻ + SiMeI → SiMe + I⁻ (X = I)", "ωB97M-V": 0.14, "PBE0-D3(BJ)": 0.14, "r²SCAN-D4": 0.07, "B2GP-PLYP-D3(BJ)": 0.15, "CCSD(T)": 0.07}, {"member": "e⁻ + SiMe(NCO) → SiMe + NCO⁻ (X = NCO, isocyanato)", "ωB97M-V": 1.38, "PBE0-D3(BJ)": 1.34, "r²SCAN-D4": 1.34, "B2GP-PLYP-D3(BJ)": 1.31, "CCSD(T)": 1.24}, {"member": "e⁻ + SiMe(NH2) → SiMe + NH2⁻ (X = NH2, amido)", "ωB97M-V": 3.91, "PBE0-D3(BJ)": 3.85, "r²SCAN-D4": 3.79, "B2GP-PLYP-D3(BJ)": 3.82, "CCSD(T)": 3.78}, {"member": "e⁻ + SiMe(NHMe) → SiMe + NHMe⁻ (X = NHMe, methylamido)", "ωB97M-V": 3.96, "PBE0-D3(BJ)": 3.89, "r²SCAN-D4": 3.83, "B2GP-PLYP-D3(BJ)": 3.92, "CCSD(T)": 3.88}, {"member": "e⁻ + SiMe(NEt2) → SiMe + NEt2⁻ (X = NEt2, diethylamido)", "ωB97M-V": 3.35, "PBE0-D3(BJ)": 3.24, "r²SCAN-D4": 3.12, "B2GP-PLYP-D3(BJ)": 3.32, "CCSD(T)": 3.31}, {"member": "e⁻ + SiMe(NC4H8) → SiMe + NC4H8⁻ (X = NC4H8, pyrrolidino)", "ωB97M-V": 3.53, "PBE0-D3(BJ)": 3.41, "r²SCAN-D4": 3.29, "B2GP-PLYP-D3(BJ)": 3.47, "CCSD(T)": 3.43}, {"member": "e⁻ + SiMe(OH) → SiMe + OH⁻ (X = OH, hydroxo)", "ωB97M-V": 3.59, "PBE0-D3(BJ)": 3.48, "r²SCAN-D4": 3.47, "B2GP-PLYP-D3(BJ)": 3.46, "CCSD(T)": 3.47}, {"member": "e⁻ + SiMe(OMe) → SiMe + OCH3⁻ (X = OMe, methoxo)", "ωB97M-V": 3.28, "PBE0-D3(BJ)": 3.1, "r²SCAN-D4": 3.07, "B2GP-PLYP-D3(BJ)": 3.22, "CCSD(T)": 3.22}, {"member": "e⁻ + SiMe(OEt) → SiMe + OEt⁻ (X = OEt, ethoxo)", "ωB97M-V": 3.17, "PBE0-D3(BJ)": 2.99, "r²SCAN-D4": 2.94, "B2GP-PLYP-D3(BJ)": 3.1, "CCSD(T)": 3.1}, {"member": "e⁻ + SiMe(OSiH3) → SiMe + SiH3O⁻ (X = OSiH3, siloxo)", "ωB97M-V": 2.26, "PBE0-D3(BJ)": 2.11, "r²SCAN-D4": 2.06, "B2GP-PLYP-D3(BJ)": 2.23, "CCSD(T)": 2.19}, {"member": "e⁻ + SiMe(SH) → SiMe + SH⁻ (X = SH, sulfanyl)", "ωB97M-V": 1.59, "PBE0-D3(BJ)": 1.58, "r²SCAN-D4": 1.54, "B2GP-PLYP-D3(BJ)": 1.57, "CCSD(T)": 1.52}], "agreement": {"margin": 0.05, "all methods": {"on_each_member's_sign": {"agree": 21, "disagree": 0}, "on_each_pair's_order": {"agree": 196, "disagree": 1, "too_close_to_tell": 13}}, "PBE0-D3(BJ) against ωB97M-V": {"on_each_member's_sign": {"agree": 21, "disagree": 0}, "on_each_pair's_order": {"agree": 201, "disagree": 0, "too_close_to_tell": 9}, "mean_difference": -0.0657, "mean_absolute_difference_as_percent_of_the_mean_size": 3.0, "mean_absolute_difference_in_changes_between_members_as_percent_of_their_mean_size": 5.8}, "r²SCAN-D4 against ωB97M-V": {"on_each_member's_sign": {"agree": 21, "disagree": 0}, "on_each_pair's_order": {"agree": 200, "disagree": 0, "too_close_to_tell": 10}, "mean_difference": -0.122, "mean_absolute_difference_as_percent_of_the_mean_size": 5.1, "mean_absolute_difference_in_changes_between_members_as_percent_of_their_mean_size": 5.5}, "B2GP-PLYP-D3(BJ) against ωB97M-V": {"on_each_member's_sign": {"agree": 21, "disagree": 0}, "on_each_pair's_order": {"agree": 202, "disagree": 1, "too_close_to_tell": 7}, "mean_difference": -0.0376, "mean_absolute_difference_as_percent_of_the_mean_size": 2.6, "mean_absolute_difference_in_changes_between_members_as_percent_of_their_mean_size": 5.0}, "CCSD(T) against ωB97M-V": {"on_each_member's_sign": {"agree": 21, "disagree": 0}, "on_each_pair's_order": {"agree": 201, "disagree": 0, "too_close_to_tell": 9}, "mean_difference": -0.071, "mean_absolute_difference_as_percent_of_the_mean_size": 3.0, "mean_absolute_difference_in_changes_between_members_as_percent_of_their_mean_size": 3.1}}}, {"quantity": "the threshold at 0 K of dissociative ionisation, in eV", "methods_and_checks": ["A threshold is the least energy that an electron has to bring for the parts at rest, with no barrier or resonance calculated, and a negative one means that the step gives out energy. Single points in PySCF, in a triple-zeta basis with diffuse functions (quadruple zeta for CCSD(T)), on ωB97X-D3(BJ) structures, with a shared spin–orbit shift and, unless the value is vertical, zero-point energy. A member may never have been made. Each ion has the lowest form that any start reached. Other isomers weren't searched for, and may lie lower. The check that follows covers only the members that are marked as within it. On 16 measured thresholds of dissociative ionisation (of halomethanes, three hydrides and three carbonyls), ωB97M-V is off by a mean of 0.25 eV (2.1%), which passes the limit of 3% that was set beforehand, as do its trends."], "members": [{"member": "e⁻ + SiCpMe → SiMe⁺ + Cp + 2 e⁻ (X = Cp)", "ωB97M-V": 9.85, "PBE0-D3(BJ)": 10.12, "r²SCAN-D4": 10.09, "B2GP-PLYP-D3(BJ)": 10.01, "CCSD(T)": 10.03}, {"member": "e⁻ + SiHMe → SiMe⁺ + H + 2 e⁻ (X = H)", "ωB97M-V": 10.05, "PBE0-D3(BJ)": 10.15, "r²SCAN-D4": 10.25, "B2GP-PLYP-D3(BJ)": 10.08, "CCSD(T)": 10.24}, {"member": "e⁻ + SiMe2 → SiMe⁺ + CH3 + 2 e⁻ (X = Me)", "ωB97M-V": 10.01, "PBE0-D3(BJ)": 10.15, "r²SCAN-D4": 10.08, "B2GP-PLYP-D3(BJ)": 10.01, "CCSD(T)": 10.15}, {"member": "e⁻ + SiMeEt → SiMe⁺ + C2H5 + 2 e⁻ (X = Et)", "ωB97M-V": 9.83, "PBE0-D3(BJ)": 9.96, "r²SCAN-D4": 9.88, "B2GP-PLYP-D3(BJ)": 9.86, "CCSD(T)": 10.0}, {"member": "e⁻ + SiMe(CF3) → SiMe⁺ + CF3 + 2 e⁻ (X = CF3, trifluoromethyl)", "ωB97M-V": 10.05, "PBE0-D3(BJ)": 10.04, "r²SCAN-D4": 10.05, "B2GP-PLYP-D3(BJ)": 10.0, "CCSD(T)": 10.17}, {"member": "e⁻ + SiMe(vinyl) → SiMe⁺ + C2H3 + 2 e⁻ (X = vinyl, vinyl)", "ωB97M-V": 10.49, "PBE0-D3(BJ)": 10.63, "r²SCAN-D4": 10.56, "B2GP-PLYP-D3(BJ)": 10.58, "CCSD(T)": 10.64}, {"member": "e⁻ + SiMe(SiH3) → SiMe⁺ + SiH3 + 2 e⁻ (X = SiH3, silyl)", "ωB97M-V": 9.42, "PBE0-D3(BJ)": 9.62, "r²SCAN-D4": 9.57, "B2GP-PLYP-D3(BJ)": 9.48, "CCSD(T)": 9.58}, {"member": "e⁻ + SiMeF → SiMe⁺ + F + 2 e⁻ (X = F)", "ωB97M-V": 13.17, "PBE0-D3(BJ)": 13.2, "r²SCAN-D4": 13.38, "B2GP-PLYP-D3(BJ)": 13.21, "CCSD(T)": 13.33}, {"member": "e⁻ + SiMeCl → SiMe⁺ + Cl + 2 e⁻ (X = Cl)", "ωB97M-V": 11.43, "PBE0-D3(BJ)": 11.59, "r²SCAN-D4": 11.68, "B2GP-PLYP-D3(BJ)": 11.43, "CCSD(T)": 11.51}, {"member": "e⁻ + SiMeBr → SiMe⁺ + Br + 2 e⁻ (X = Br)", "ωB97M-V": 10.65, "PBE0-D3(BJ)": 10.94, "r²SCAN-D4": 11.03, "B2GP-PLYP-D3(BJ)": 10.76, "CCSD(T)": 10.82}, {"member": "e⁻ + SiMeI → SiMe⁺ + I + 2 e⁻ (X = I)", "ωB97M-V": 9.85, "PBE0-D3(BJ)": 10.2, "r²SCAN-D4": 10.25, "B2GP-PLYP-D3(BJ)": 10.02, "CCSD(T)": 10.02}, {"member": "e⁻ + SiMe(NCO) → SiMe⁺ + NCO + 2 e⁻ (X = NCO, isocyanato)", "ωB97M-V": 11.65, "PBE0-D3(BJ)": 11.85, "r²SCAN-D4": 11.86, "B2GP-PLYP-D3(BJ)": 11.86, "CCSD(T)": 11.83}, {"member": "e⁻ + SiMe(NH2) → SiMe⁺ + NH2 + 2 e⁻ (X = NH2, amido)", "ωB97M-V": 11.37, "PBE0-D3(BJ)": 11.48, "r²SCAN-D4": 11.49, "B2GP-PLYP-D3(BJ)": 11.42, "CCSD(T)": 11.51}, {"member": "e⁻ + SiMe(NHMe) → SiMe⁺ + NHMe + 2 e⁻ (X = NHMe, methylamido)", "ωB97M-V": 11.13, "PBE0-D3(BJ)": 11.25, "r²SCAN-D4": 11.25, "B2GP-PLYP-D3(BJ)": 11.23, "CCSD(T)": 11.33}, {"member": "e⁻ + SiMe(NEt2) → SiMe⁺ + NEt2 + 2 e⁻ (X = NEt2, diethylamido)", "ωB97M-V": 10.8, "PBE0-D3(BJ)": 10.91, "r²SCAN-D4": 10.89, "B2GP-PLYP-D3(BJ)": 10.94, "CCSD(T)": 11.06}, {"member": "e⁻ + SiMe(NC4H8) → SiMe⁺ + NC4H8 + 2 e⁻ (X = NC4H8, pyrrolidino)", "ωB97M-V": 10.81, "PBE0-D3(BJ)": 10.92, "r²SCAN-D4": 10.91, "B2GP-PLYP-D3(BJ)": 10.95, "CCSD(T)": 11.06}, {"member": "e⁻ + SiMe(OH) → SiMe⁺ + OH + 2 e⁻ (X = OH, hydroxo)", "ωB97M-V": 12.08, "PBE0-D3(BJ)": 12.15, "r²SCAN-D4": 12.26, "B2GP-PLYP-D3(BJ)": 12.15, "CCSD(T)": 12.26}, {"member": "e⁻ + SiMe(OMe) → SiMe⁺ + OCH3 + 2 e⁻ (X = OMe, methoxo)", "ωB97M-V": 11.53, "PBE0-D3(BJ)": 11.57, "r²SCAN-D4": 11.63, "B2GP-PLYP-D3(BJ)": 11.67, "CCSD(T)": 11.77}, {"member": "e⁻ + SiMe(OEt) → SiMe⁺ + OEt + 2 e⁻ (X = OEt, ethoxo)", "note": "OEt keeps 1 imaginary mode, of up to 64i cm⁻¹, which pushing the atoms that way didn't remove.", "ωB97M-V": 11.5, "PBE0-D3(BJ)": 11.55, "r²SCAN-D4": 11.61, "B2GP-PLYP-D3(BJ)": 11.65, "CCSD(T)": 11.77}, {"member": "e⁻ + SiMe(OSiH3) → SiMe⁺ + SiH3O + 2 e⁻ (X = OSiH3, siloxo)", "ωB97M-V": 12.21, "PBE0-D3(BJ)": 12.26, "r²SCAN-D4": 12.31, "B2GP-PLYP-D3(BJ)": 12.39, "CCSD(T)": 12.46}, {"member": "e⁻ + SiMe(SH) → SiMe⁺ + SH + 2 e⁻ (X = SH, sulfanyl)", "ωB97M-V": 10.64, "PBE0-D3(BJ)": 10.87, "r²SCAN-D4": 10.92, "B2GP-PLYP-D3(BJ)": 10.7, "CCSD(T)": 10.78}], "agreement": {"margin": 0.05, "all methods": {"on_each_member's_sign": {"agree": 21, "disagree": 0}, "on_each_pair's_order": {"agree": 187, "disagree": 6, "too_close_to_tell": 17}}, "PBE0-D3(BJ) against ωB97M-V": {"on_each_member's_sign": {"agree": 21, "disagree": 0}, "on_each_pair's_order": {"agree": 189, "disagree": 2, "too_close_to_tell": 19}, "mean_difference": 0.138, "mean_absolute_difference_as_percent_of_the_mean_size": 1.3, "mean_absolute_difference_in_changes_between_members_as_percent_of_their_mean_size": 9.6}, "r²SCAN-D4 against ωB97M-V": {"on_each_member's_sign": {"agree": 21, "disagree": 0}, "on_each_pair's_order": {"agree": 189, "disagree": 5, "too_close_to_tell": 16}, "mean_difference": 0.163, "mean_absolute_difference_as_percent_of_the_mean_size": 1.5, "mean_absolute_difference_in_changes_between_members_as_percent_of_their_mean_size": 10.7}, "B2GP-PLYP-D3(BJ) against ωB97M-V": {"on_each_member's_sign": {"agree": 21, "disagree": 0}, "on_each_pair's_order": {"agree": 196, "disagree": 0, "too_close_to_tell": 14}, "mean_difference": 0.0895, "mean_absolute_difference_as_percent_of_the_mean_size": 0.9, "mean_absolute_difference_in_changes_between_members_as_percent_of_their_mean_size": 7.3}, "CCSD(T) against ωB97M-V": {"on_each_member's_sign": {"agree": 21, "disagree": 0}, "on_each_pair's_order": {"agree": 200, "disagree": 0, "too_close_to_tell": 10}, "mean_difference": 0.181, "mean_absolute_difference_as_percent_of_the_mean_size": 1.7, "mean_absolute_difference_in_changes_between_members_as_percent_of_their_mean_size": 5.1}}}, {"quantity": "the threshold at 0 K of dissociative attachment, with the electron on what remains, in eV", "methods_and_checks": ["A threshold is the least energy that an electron has to bring for the parts at rest, with no barrier or resonance calculated, and a negative one means that the step gives out energy. Single points in PySCF, in a triple-zeta basis with diffuse functions (quadruple zeta for CCSD(T)), on ωB97X-D3(BJ) structures, with a shared spin–orbit shift and, unless the value is vertical, zero-point energy. A member may never have been made. Each ion has the lowest form that any start reached. Other isomers weren't searched for, and may lie lower. Thresholds of attachment aren't checked against measurements."], "members": [{"member": "e⁻ + SiCpMe → SiMe⁻ + Cp (X = Cp)", "ωB97M-V": 2.36, "PBE0-D3(BJ)": 2.13, "r²SCAN-D4": 1.92, "B2GP-PLYP-D3(BJ)": 2.31, "CCSD(T)": 2.18}, {"member": "e⁻ + SiHMe → SiMe⁻ + H (X = H)", "ωB97M-V": 2.56, "PBE0-D3(BJ)": 2.16, "r²SCAN-D4": 2.08, "B2GP-PLYP-D3(BJ)": 2.37, "CCSD(T)": 2.39}, {"member": "e⁻ + SiMe2 → SiMe⁻ + CH3 (X = Me)", "ωB97M-V": 2.52, "PBE0-D3(BJ)": 2.16, "r²SCAN-D4": 1.91, "B2GP-PLYP-D3(BJ)": 2.31, "CCSD(T)": 2.3}, {"member": "e⁻ + SiMeEt → SiMe⁻ + C2H5 (X = Et)", "ωB97M-V": 2.34, "PBE0-D3(BJ)": 1.96, "r²SCAN-D4": 1.71, "B2GP-PLYP-D3(BJ)": 2.16, "CCSD(T)": 2.15}, {"member": "e⁻ + SiMe(CF3) → SiMe⁻ + CF3 (X = CF3, trifluoromethyl)", "ωB97M-V": 2.56, "PBE0-D3(BJ)": 2.04, "r²SCAN-D4": 1.88, "B2GP-PLYP-D3(BJ)": 2.3, "CCSD(T)": 2.32}, {"member": "e⁻ + SiMe(vinyl) → SiMe⁻ + C2H3 (X = vinyl, vinyl)", "ωB97M-V": 3.0, "PBE0-D3(BJ)": 2.63, "r²SCAN-D4": 2.39, "B2GP-PLYP-D3(BJ)": 2.88, "CCSD(T)": 2.8}, {"member": "e⁻ + SiMe(SiH3) → SiMe⁻ + SiH3 (X = SiH3, silyl)", "ωB97M-V": 1.93, "PBE0-D3(BJ)": 1.62, "r²SCAN-D4": 1.4, "B2GP-PLYP-D3(BJ)": 1.78, "CCSD(T)": 1.73}, {"member": "e⁻ + SiMeF → SiMe⁻ + F (X = F)", "ωB97M-V": 5.68, "PBE0-D3(BJ)": 5.2, "r²SCAN-D4": 5.21, "B2GP-PLYP-D3(BJ)": 5.51, "CCSD(T)": 5.48}, {"member": "e⁻ + SiMeCl → SiMe⁻ + Cl (X = Cl)", "ωB97M-V": 3.94, "PBE0-D3(BJ)": 3.59, "r²SCAN-D4": 3.51, "B2GP-PLYP-D3(BJ)": 3.73, "CCSD(T)": 3.66}, {"member": "e⁻ + SiMeBr → SiMe⁻ + Br (X = Br)", "ωB97M-V": 3.16, "PBE0-D3(BJ)": 2.94, "r²SCAN-D4": 2.86, "B2GP-PLYP-D3(BJ)": 3.06, "CCSD(T)": 2.97}, {"member": "e⁻ + SiMeI → SiMe⁻ + I (X = I)", "ωB97M-V": 2.36, "PBE0-D3(BJ)": 2.21, "r²SCAN-D4": 2.08, "B2GP-PLYP-D3(BJ)": 2.32, "CCSD(T)": 2.18}, {"member": "e⁻ + SiMe(NCO) → SiMe⁻ + NCO (X = NCO, isocyanato)", "ωB97M-V": 4.16, "PBE0-D3(BJ)": 3.85, "r²SCAN-D4": 3.69, "B2GP-PLYP-D3(BJ)": 4.16, "CCSD(T)": 3.98}, {"member": "e⁻ + SiMe(NH2) → SiMe⁻ + NH2 (X = NH2, amido)", "ωB97M-V": 3.88, "PBE0-D3(BJ)": 3.49, "r²SCAN-D4": 3.32, "B2GP-PLYP-D3(BJ)": 3.72, "CCSD(T)": 3.67}, {"member": "e⁻ + SiMe(NHMe) → SiMe⁻ + NHMe (X = NHMe, methylamido)", "ωB97M-V": 3.64, "PBE0-D3(BJ)": 3.25, "r²SCAN-D4": 3.08, "B2GP-PLYP-D3(BJ)": 3.53, "CCSD(T)": 3.48}, {"member": "e⁻ + SiMe(NEt2) → SiMe⁻ + NEt2 (X = NEt2, diethylamido)", "ωB97M-V": 3.31, "PBE0-D3(BJ)": 2.92, "r²SCAN-D4": 2.72, "B2GP-PLYP-D3(BJ)": 3.24, "CCSD(T)": 3.21}, {"member": "e⁻ + SiMe(NC4H8) → SiMe⁻ + NC4H8 (X = NC4H8, pyrrolidino)", "ωB97M-V": 3.32, "PBE0-D3(BJ)": 2.92, "r²SCAN-D4": 2.74, "B2GP-PLYP-D3(BJ)": 3.25, "CCSD(T)": 3.21}, {"member": "e⁻ + SiMe(OH) → SiMe⁻ + OH (X = OH, hydroxo)", "ωB97M-V": 4.6, "PBE0-D3(BJ)": 4.15, "r²SCAN-D4": 4.08, "B2GP-PLYP-D3(BJ)": 4.45, "CCSD(T)": 4.41}, {"member": "e⁻ + SiMe(OMe) → SiMe⁻ + OCH3 (X = OMe, methoxo)", "ωB97M-V": 4.04, "PBE0-D3(BJ)": 3.57, "r²SCAN-D4": 3.46, "B2GP-PLYP-D3(BJ)": 3.96, "CCSD(T)": 3.92}, {"member": "e⁻ + SiMe(OEt) → SiMe⁻ + OEt (X = OEt, ethoxo)", "note": "OEt keeps 1 imaginary mode, of up to 64i cm⁻¹, which pushing the atoms that way didn't remove.", "ωB97M-V": 4.01, "PBE0-D3(BJ)": 3.55, "r²SCAN-D4": 3.44, "B2GP-PLYP-D3(BJ)": 3.95, "CCSD(T)": 3.92}, {"member": "e⁻ + SiMe(OSiH3) → SiMe⁻ + SiH3O (X = OSiH3, siloxo)", "ωB97M-V": 4.72, "PBE0-D3(BJ)": 4.27, "r²SCAN-D4": 4.14, "B2GP-PLYP-D3(BJ)": 4.69, "CCSD(T)": 4.62}, {"member": "e⁻ + SiMe(SH) → SiMe⁻ + SH (X = SH, sulfanyl)", "ωB97M-V": 3.15, "PBE0-D3(BJ)": 2.87, "r²SCAN-D4": 2.75, "B2GP-PLYP-D3(BJ)": 3.0, "CCSD(T)": 2.93}], "agreement": {"margin": 0.05, "all methods": {"on_each_member's_sign": {"agree": 21, "disagree": 0}, "on_each_pair's_order": {"agree": 188, "disagree": 6, "too_close_to_tell": 16}}, "PBE0-D3(BJ) against ωB97M-V": {"on_each_member's_sign": {"agree": 21, "disagree": 0}, "on_each_pair's_order": {"agree": 189, "disagree": 2, "too_close_to_tell": 19}, "mean_difference": -0.37, "mean_absolute_difference_as_percent_of_the_mean_size": 10.9, "mean_absolute_difference_in_changes_between_members_as_percent_of_their_mean_size": 9.7}, "r²SCAN-D4 against ωB97M-V": {"on_each_member's_sign": {"agree": 21, "disagree": 0}, "on_each_pair's_order": {"agree": 190, "disagree": 5, "too_close_to_tell": 15}, "mean_difference": -0.518, "mean_absolute_difference_as_percent_of_the_mean_size": 15.3, "mean_absolute_difference_in_changes_between_members_as_percent_of_their_mean_size": 10.6}, "B2GP-PLYP-D3(BJ) against ωB97M-V": {"on_each_member's_sign": {"agree": 21, "disagree": 0}, "on_each_pair's_order": {"agree": 195, "disagree": 0, "too_close_to_tell": 15}, "mean_difference": -0.122, "mean_absolute_difference_as_percent_of_the_mean_size": 3.6, "mean_absolute_difference_in_changes_between_members_as_percent_of_their_mean_size": 7.4}, "CCSD(T) against ωB97M-V": {"on_each_member's_sign": {"agree": 21, "disagree": 0}, "on_each_pair's_order": {"agree": 200, "disagree": 0, "too_close_to_tell": 10}, "mean_difference": -0.178, "mean_absolute_difference_as_percent_of_the_mean_size": 5.2, "mean_absolute_difference_in_changes_between_members_as_percent_of_their_mean_size": 5.1}}}]}